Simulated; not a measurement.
{"formula": "BeSO4", "space_group": "I-4", "property": "Pockels effect", "method": {"name": "r²SCAN perturbation theory for χ⁽²⁾, the Raman tensors, the Born charges and the vibrations at Γ, in a clamped cell at 0 K and at low optical frequency", "program": "The DFT code, with our own scripts for combining those by Veithen, Gonze and Ghosez's formula", "known_error": "In our tests on ten bulk crystals with gaps over 1.5 eV in r²SCAN, a main entry was typically 16% from the measured one and 0.6 to 1.3 times it, but three or four times off against films of AlN and GaN, and other entries were rougher."}, "notes": ["r is in Voigt's notation, with x, y and z along a, b and c. Symmetry gives the entries that aren't listed, and all change sign in the inverted crystal.", "Each largest value is over all polarisations of the light and directions of the field. The field's sense, which isn't given, is the one that makes r positive, and its parts' signs follow that.", "A field E changes the refractive index n by −n³rE/2.", "The remaining notes are on the crystal's structure and ground state.", "The gap in r²SCAN is typically 20 to 30% too narrow, by our tests."], "structure": {"cell": {"a": 4.494, "c": 6.913}, "sites": [["Be", "2a", 0, 0, 0], ["S", "2c", 0, 0.5, 0.25], ["O", "8g", 0.1371, 0.2665, 0.13]], "relaxed_in": "r²SCAN", "starting_structure": "a measured one from the Crystallography Open Database"}, "values": {"largest_r_pm_per_V": 0.69, "largest_n3r_pm_per_V": 2.47, "largest_n3r_over_the_permittivity_along_the_field_pm_per_V": 0.57, "of_the_largest_r": {"light_polarised": "at θ = 60° from z and φ = 29° from x", "field": "at θ = 44° from z and φ = 35° from x", "electrons_part_pm_per_V": 0.54, "ions_part_pm_per_V": 0.15, "clamped_permittivity_along_the_field": 4.34, "vibrations_that_give_most": [{"frequency_cm-1": 1136, "part_pm_per_V": -0.24, "kinetic_energy": "59% on O and 41% on S"}, {"frequency_cm-1": 556, "part_pm_per_V": 0.22, "kinetic_energy": "85% on O and 12% on S"}, {"frequency_cm-1": 1123, "part_pm_per_V": -0.21, "kinetic_energy": "58% on O and 42% on S"}]}, "of_the_largest_n3r_over_the_permittivity": {"light_polarised": "at θ = 56° from z and φ = 30° from x", "field": "at θ = 55° from z and φ = 35° from x", "refractive_index": 1.53, "r_pm_per_V": 0.68, "electrons_part_pm_per_V": 0.55, "ions_part_pm_per_V": 0.13, "clamped_permittivity_along_the_field": 4.26, "vibrations_that_give_most": [{"frequency_cm-1": 1136, "part_pm_per_V": -0.31, "kinetic_energy": "59% on O and 41% on S"}, {"frequency_cm-1": 570, "part_pm_per_V": 0.19, "kinetic_energy": "44% on O, 40% on Be and 16% on S"}]}, "r_pm_per_V": {"r63": -0.56, "r41": -0.51, "r13": -0.34, "r51": -0.24}, "electrons_parts_pm_per_V": {"r63": -0.48, "r41": -0.48, "r13": -0.1, "r51": -0.1}, "ions_parts_pm_per_V": {"r63": -0.07, "r41": -0.03, "r13": -0.24, "r51": -0.14}, "refractive_indices_for_light_polarised": {"across c": 1.528, "along c": 1.536}}, "ground_state": {"method": "r²SCAN", "program": "dft", "energy_above_hull_meV_per_atom": 0, "magnetic_order": "none"}, "notes_on_the_results": {"notes": ["The electrons' response keeps r²SCAN's own gap, which is about 7.9 eV on its k-mesh, though a mesh can miss the band edges. The cell is clamped, as above its acoustic resonances, so the part that a piezoelectric strain adds is left out.", "The product n³r is largest for about the same light and field as r."]}, "run_times": {"this_property": ["r²SCAN DFPT Raman tensors and χ⁽²⁾ with their ground state (6 atoms, 4×4×4 k-mesh, further k-points of its own for the field's response): 8 s on 16 vCPUs (AMD EPYC).", "r²SCAN DFPT Γ-point phonons, permittivity and Born charges with their ground state (6 atoms, 5×5×5 k-mesh, further k-points of its own for the field's response): 17 s on 4 vCPUs (AMD EPYC).", "Together these used 3.3 vCPU-minutes."]}}